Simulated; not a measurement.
{"formula": "Ba2BiInSe5", "space_group": "Cmc2_1", "property": "doping limits", "method": {"name": "r²SCAN+rVV10 supercells of the charged native defects, at one k-point, corrected for their size, and set against HSE06's band edges", "program": "VASP 6.6.1, with our DFT code for the band edges and the permittivity, and pydefect 0.10.1 for the correction", "known_error": "Where two crystals' limits differed by 0.75 eV or more, the one with the lower value had reached the higher measured carrier density in 26 of 26 p-type pairs, mostly against three oxides, and 36 of 47 n-type ones, and in wide gaps the limits can be too hopeful by 0.7 eV or more."}, "notes": ["A limit is the Fermi level at which the first of these native defects costs nothing, and says nothing of whether a dopant dissolves or is shallow."], "caution": "The crystal's structure or ground state is in some doubt; see the notes after the results.", "values": {"host_band_gap_eV": 1.78, "p_type_limit_above_valence_band_eV": -0.22, "n_type_limit_below_conduction_band_eV": -0.1, "growth_for_these_limits": "the best for each doping"}, "structure": {"cell": {"a": 4.325, "b": 19.093, "c": 13.23}, "sites": [["Ba", "4a", 0, 0.1134, 0], ["Ba", "4a", 0, 0.129, 0.3735], ["Bi", "4a", 0, 0.2163, 0.6632], ["In", "4a", 0, 0.442, 0.2438], ["Se", "4a", 0, 0.045, 0.6322], ["Se", "4a", 0, 0.2847, 0.0177], ["Se", "4a", 0, 0.3125, 0.32], ["Se", "4a", 0, 0.3585, 0.6843], ["Se", "4a", 0, 0.4957, 0.914]], "relaxed_in": "r²SCAN+rVV10", "starting_structure": "a measured one from the Crystallography Open Database"}, "ground_state": {"method": "r²SCAN+rVV10", "program": "our DFT code", "energy_above_hull_meV_per_atom": 0, "magnetic_order": "none"}, "notes_on_the_results": {"notes": ["The limits are from vacancies of Ba, Bi, In and Se; interstitial Ba, Bi, In and Se; the antisites Se on Ba, Se on Bi, Se on In, Ba on Se, Bi on Ba, Bi on In, In on Se, In on Ba, Ba on Bi, Ba on In, Bi on Se and In on Bi. Of the sites of Se, only three were calculated. Net charges are in brackets, with any spin. With its electrons paired, each is taken at its usual charges, or, if it has none, at growing charges of both signs, up to one that is too great for it, and beyond 4 only as far as its ions' full charges lead. Unpaired electrons are tried where one of those states has a level for them. A listed state needn't be the defect's stable one anywhere in the gap, and at a high charge may include carriers that the host traps beside it. The supercell has 54 atoms, and its images lie 11.5 Å apart. There, at one mean-value k-point, away from Γ, VASP relaxed 144 defect structures with PBEsol, and then, with r²SCAN+rVV10, each defect's best at each charge that it held. A relaxation stops, often at its first step in the second functional, once it is predicted to gain under 4 meV more in the first or 8 meV in the second, and that gain is counted. One that runs out of steps may have up to 50 meV left. The size correction (after Kumagai and Oba) uses a static permittivity of 16 to 37 by axis.", "Aligned by the mean electrostatic potential, HSE06's valence-band top lies 0.20 eV below r²SCAN+rVV10's, and its conduction-band bottom 0.18 eV above r²SCAN+rVV10's, whose gap is 1.40 eV with the supercell's settings. These values leave out spin–orbit coupling, which narrows the ground state's gap by 0.10 eV. The chemical potentials are bounded by the crystal's competing phases, calculated in our DFT code with r²SCAN+rVV10 at 0 K. Any lower form of its own formula is ignored.", "p-type limit: −0.22 eV, counted from the valence-band top into the gap, and so inside the band. Only with the Fermi level there would Bi on Ba (+) cost nothing. By HSE06's edges that is too near the edge to tell whether p-type doping is hindered. This is in the growth that favours p-type doping most, with chemical potentials, counted from the elements at 0 K, of −4.65 eV for Ba, −1.25 eV for Bi, −1.84 eV for In and −0.14 eV for Se, in equilibrium with solid BaSe from the Materials Project, solid Ba₂In₂Se₅ from the Materials Project and solid BaSe₃ from the Materials Project.", "In that growth, with the Fermi level at the valence-band top, the formation energies, in the order in which the donors would pin it, are 0.22 eV for Bi on Ba (+), 0.48 eV for the Se vacancy (2+), 0.74 eV for interstitial In (3+), 1.38 eV for In on Se (5+), 0.67 eV for Bi on In (2+), 0.34 eV for Se on Bi (+), 0.37 eV for Se on In (+), 1.93 eV for Ba on Se (4+), 1.48 eV for interstitial Bi (3+), 0.51 eV for Bi on In (+, spin 1/2), 2.60 eV for interstitial Bi (5+), 1.78 eV for In on Se (3+), 2.58 eV for interstitial Bi (4+, spin 1/2), 2.65 eV for In on Se (4+, spin 1/2), 1.38 eV for Se on Ba (2+), 0.87 eV for In on Ba (+), 2.70 eV for Ba on Se (3+, spin 1/2), 1.93 eV for interstitial In (2+, spin 1/2), 2.31 eV for interstitial Ba (2+), 2.32 eV for interstitial Bi (2+, spin 1/2), 2.71 eV for In on Se (2+, spin 1/2), 1.82 eV for Se on Ba (+, spin 1/2), 3.86 eV for Ba on Se (2+), 2.46 eV for interstitial In (+), 3.62 eV for In on Se (+), 4.11 eV for interstitial Ba (+, spin 1/2) and 4.75 eV for Ba on Se (+, spin 1/2). Where a defect costs more at a greater charge, by these energies it never takes that charge with the Fermi level in the gap. Bi on Ba (+) has 6 Se at 2.85 to 3.45 Å, where Ba had 8 Se at 3.28 to 3.51 Å (of which 2 Se are now 3.52 to 3.84 Å away), and lies 0.4 Å off the site.", "n-type limit: −0.10 eV, counted from the conduction-band bottom into the gap, and so inside the band. Only with the Fermi level there would the Ba vacancy (2−), the Bi vacancy (3−) and the In vacancy (3−) cost nothing. By HSE06's edges that is too near the edge to tell whether n-type doping is hindered. This is in the growth that favours n-type doping most, with chemical potentials, counted from the elements at 0 K, of −4.07 eV for Ba, 0.00 eV for Bi, −0.65 eV for In and −0.86 eV for Se, in equilibrium with elemental Bi.", "In that growth, with the Fermi level at the conduction-band bottom, the formation energies, in the order in which the acceptors would pin it, are 0.20 eV for the Ba vacancy (2−), 0.30 eV for the Bi vacancy (3−), 0.30 eV for the In vacancy (3−), 0.56 eV for In on Bi (2−), 0.36 eV for Ba on Bi (−), 0.38 eV for In on Ba (−), 0.50 eV for Bi on Se (−), 2.16 eV for Se on Ba (4−), 1.20 eV for the In vacancy (2−, spin 1/2), 1.38 eV for the Se vacancy (2−), 2.21 eV for Se on Ba (3−, spin 1/2), 2.30 eV for In on Se (3−), 1.76 eV for the Bi vacancy (2−, spin 1/2), 2.01 eV for Se on Ba (2−), 2.31 eV for In on Se (2−, spin 1/2), 1.17 eV for Ba on In (−), 2.81 eV for interstitial Se (2−), 1.44 eV for the Se vacancy (−, spin 1/2), 2.44 eV for In on Se (−), 4.90 eV for Ba on Se (2−), 2.98 eV for interstitial Se (−, spin 1/2), 2.98 eV for Se on Ba (−, spin 1/2) and 4.87 eV for Ba on Se (−, spin 1/2). Where a defect costs more at a greater charge, by these energies it never takes that charge with the Fermi level in the gap. Around the Ba vacancy (2−), its 8 nearest Se (at first 3.26 to 3.78 Å away) move by under 0.05 Å on average.", "Se on Ba (4+), Se on Ba (3+), Se on In (3+), Se on In (2+), Bi on Ba (3+) and Bi on Ba (2+) are left out, since each doesn't hold that charge here, and takes electrons from the valence band or from distant atoms. Ba on Se (4−), Ba on Se (3−) and In on Bi (−) are left out, since each doesn't hold that charge here, and gives electrons to the conduction band or to distant atoms. Whether a defect holds a charge was tested only in PBEsol or r²SCAN, so a state that is left out might be held with the Fermi level between r²SCAN's band edge and HSE06's. Both limits lie beyond r²SCAN's own band edges, so such a state could pin the Fermi level sooner. A hole or an electron in a wide orbital that is made of a band's own states is taken to move with that band's edge from r²SCAN to HSE06. The formation energies above include that change, which is 0.18 eV for interstitial Ba (+, spin 1/2), 0.20 eV for interstitial Bi (4+, spin 1/2), 0.41 eV for Bi on In (2+), 0.20 eV for Bi on In (+, spin 1/2), 0.18 eV for In on Se (4+, spin 1/2) and 0.20 eV for the Bi vacancy (2−, spin 1/2).", "The remaining notes are on the crystal's structure and ground state.", "Spin–orbit coupling narrows the gap in r²SCAN+rVV10 little, if at all. In our tests on such compounds of Pb, Bi or Po, that gap was typically 20 to 30% narrower than HSE06's, which may itself be too wide."]}, "run_times": {"this_property": ["Our DFT code, r²SCAN single point, 2 runs (18 atoms): 53 s (20 k-points) and 2.5 min (80 k-points) on 4 vCPUs (Intel Xeon).", "Our DFT code, r²SCAN single point with band energies (18 atoms, 20 k-points, bands at 48 k-points): 37 s on 16 vCPUs (AMD EPYC).", "Our DFT code, r²SCAN single point with band energies, 3 runs (18 atoms): from 70 s (20 k-points, bands at 6 k-points) to 82 s (60 k-points, bands at 4 k-points) on 4 vCPUs (Intel Xeon), summing to 3.9 min.", "Our DFT code, HSE06 single point with band energies (18 atoms, 24 k-points, bands at 1 k-point): 3.5 min on 32 vCPUs (AMD EPYC).", "Our DFT code, r²SCAN DFPT Γ-point phonons, permittivity and Born charges with their ground state (18 atoms, 40 k-points, further k-points of its own for the field's response): 18 min on 4 vCPUs (Intel Xeon 6975P-C).", "pydefect, finite-size charge corrections, 194 runs: 2 to 4 s each on 4 vCPUs, summing to 7.0 min.", "Its runs, timed or not, include those on the perfect crystal, and any on an element, but not those behind its hull of competing phases."]}}